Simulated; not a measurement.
{"formula": "Y2Al2Sn", "space_group": "Cmmm", "property": "orbital make-up of the electronic states", "method": {"name": "r²SCAN, with Löwdin's projections of the states", "program": "our DFT code", "known_error": "In our tests on 61 crystals, our DFT code and VASP agreed within 0.05 eV on a centre and 1 point on a share nine times in ten, but another choice of orbitals often changes a share by 10 to 60% of itself, and typically moves a centre by 0.1 eV, or by 0.3 for an early metal's d and 0.7 for a metal's p."}, "notes": ["Our DFT code projects the states on free atoms' orbitals, made orthogonal by Löwdin's method, and our own script averages over energy, so counts and shares are approximate.", "A shell's centre is the mean energy of the middle 80% of its filled states, over all its element's atoms, and its marks are the means around their 10% and 90% points. Its count includes its share of the bonds, so a formally empty shell has one too.", "Energies are from the Fermi level, and states are counted down to −17 eV. A shell may have gaps between its marks, so its centre is a mean and needn't be a level. Weight in a distant band can pull a mark far out, and the centre too.", "Densities of states are of both spins, and are converged to about 5%, except beside narrow peaks and in dips. Those at the Fermi level are averaged over about 0.1 eV, so beside a steep edge they take in its tail.", "The rest of the states lies in shells that aren't named, such as most elements' outer s, or in no orbital, as between the atoms. Most metals' empty p shells aren't projected on, so their neighbours' counts and shares take in part of that weight.", "The d shell of Y is wide enough to take in part of the neighbours' states, so its weight in the filled states and at the Fermi level can be too high.", "These states are calculated without spin–orbit coupling, which would split Sn 5p."], "values": {"filled_shells": {"Y 4d": {"electrons_per_atom": 2.3, "centre_eV": -2.15, "lower_mark_eV": -6.1, "upper_mark_eV": -0.5}, "Al 3p": {"electrons_per_atom": 2.2, "centre_eV": -2.91, "lower_mark_eV": -6.7, "upper_mark_eV": -0.9}, "Sn 5s": {"electrons_per_atom": 1.3, "centre_eV": -7.77, "lower_mark_eV": -9.2, "upper_mark_eV": -3.6}, "Sn 5p": {"electrons_per_atom": 2.8, "centre_eV": -2.78, "lower_mark_eV": -5.4, "upper_mark_eV": -1.1}}, "states_at_the_fermi_level_per_eV_per_atom": 0.34, "mean_states_per_eV_per_atom_in_ranges_from_the_fermi_level": {"−1.5 to 0 eV": 0.5, "−0.3 to 0 eV": 0.31, "0 to 0.3 eV": 0.36, "0 to 1.5 eV": 0.61}, "shares_at_the_fermi_level_percent": {"Y 4d": 47, "Al 3p": 21, "Sn 5p": 12, "Sn 5s": 8, "the rest": 12}, "states_at_the_fermi_level_per_eV_per_atom_of_its_element": {"Y 4d": 0.39, "Al 3p": 0.18, "Sn 5s": 0.13, "Sn 5p": 0.21}}, "structure": {"cell": {"a": 4.502, "b": 14.554, "c": 3.512}, "sites": [["Y", "4i", 0, 0.1213, 0], ["Al", "4j", 0, 0.2959, 0.5], ["Sn", "2c", 0.5, 0, 0.5]], "relaxed_in": "r²SCAN", "starting_structure": "a calculated one from the Alexandria database"}, "ground_state": {"method": "r²SCAN", "program": "our DFT code", "energy_above_hull_meV_per_atom": 92, "magnetic_order": "none"}, "notes_on_the_results": {"notes": ["Within 1.5 eV of the Fermi level the density of states, per eV and atom and averaged over about 0.1 eV, is highest (0.87) at +1.25 eV. Within 1.5 eV of the Fermi level it is lowest (0.30) at −0.20 eV."]}, "run_times": {"this_property": ["Our DFT code, r²SCAN single point with density of states (5 atoms, 640 k-points, 4,275-point k-mesh for the density of states): 14 s on 16 vCPUs (AMD EPYC)."]}}